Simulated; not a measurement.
{"formula": "K3GeO3(NH2)", "space_group": "P-1", "property": "band gap under pressure", "method": {"name": "r²SCAN, from cells of slightly less and more volume with the shape and atoms relaxed, at 0 K", "program": "dft", "known_error": "In our tests of r²SCAN on nine mostly stiff crystals without moments, the gap's dE/d ln V was on average 1.0 eV from the measured one and its dE/dP 7 meV per GPa, though a soft crystal's error per GPa can be many times that."}, "notes": ["The remaining notes are on the crystal's structure and ground state.", "The gap in r²SCAN is typically 20 to 30% too narrow, by our tests."], "values": {"gap_slope_with_pressure_meV_per_GPa": 140, "gap_slope_with_log_volume_eV": -4.61, "least_direct_gap_slope_with_log_volume_eV": -4.73, "hydrostatic_bulk_modulus_GPa": 33.0}, "structure": {"cell": {"a": 6.36, "b": 6.663, "c": 7.18, "alpha": 96.88, "beta": 102.04, "gamma": 91.74}, "sites": [["K", "2i", 0.1522, 0.1969, 0.4831], ["K", "2i", 0.2176, 0.5216, 0.8702], ["K", "2i", 0.2638, 0.0889, 0.0285], ["Ge", "2i", 0.2904, 0.7039, 0.3076], ["O", "2i", 0.0676, 0.8477, 0.2386], ["O", "2i", 0.2237, 0.4442, 0.2418], ["O", "2i", 0.4951, 0.2192, 0.7925], ["N", "2i", 0.356, 0.7486, 0.5821], ["H", "2i", 0.4019, 0.8976, 0.6318], ["H", "2i", 0.4866, 0.6686, 0.6344]], "relaxed_in": "r²SCAN", "starting_structure": "a calculated one from the Materials Project"}, "ground_state": {"method": "r²SCAN", "program": "dft", "energy_above_hull_meV_per_atom": 0, "band_gap_eV": 3.97, "magnetic_order": "none"}, "notes_on_the_results": {"notes": ["With 2% less and more volume (steps of 0.02 in ln V), and the shape and atoms relaxed, the pressure changes by +0.70 and −0.63 GPa, which is a bulk modulus of 33.0 GPa. Each 1% of volume changes a by 0.28%, b by 0.34% and c by 0.33%, and the angles too.", "The r²SCAN gap changes by +93 meV when squeezed and by −92 meV when stretched, so dE/d ln V is −4.61 eV and dE/dP is 139.5 meV per GPa.", "The least direct gap changes by +94 meV when squeezed and by −95 meV when stretched, so its dE/d ln V is −4.73 eV and its dE/dP is 143.0 meV per GPa."]}, "run_times": {"this_property": ["r²SCAN relaxation in a fixed cell, 11 runs (20 atoms, 144 k-points): from 23 s (3 steps) to 48 s (5 steps) on 16 vCPUs, summing to 6.0 min.", "r²SCAN single point with band energies, 3 runs (20 atoms, 36 k-points, bands at 95 k-points): 13 to 14 s each on 16 vCPUs (AMD EPYC), summing to 41 s.", "Together these used 1.8 vCPU-hours."]}}